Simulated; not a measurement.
{"material": "perovskite CaTiO₃ with 1 Y for Ti and 1 Ta for Ti in 8 formula units, in the lowest arrangement found, stress-free", "wanted": "its permittivity, soft modes and gap, as a capacitor's dielectric", "series": ["perovskite ATiO₃ with 1 Y for Ti and 1 Ta for Ti in 8 formula units, in the lowest arrangement found, stress-free: A changes", "perovskite CaTiO₃ with 1 M for Ti and 1 Ta for Ti in 8 formula units, in the lowest arrangement found, stress-free: M changes", "perovskite CaTiO₃ with 1 Y for Ti and 1 M for Ti in 8 formula units, in the lowest arrangement found, stress-free: M changes", "perovskite CaTiO₃ with 1 Y for Ti in 8 formula units, made neutral, in the lowest arrangement found, stress-free: what makes it neutral changes"], "method": "Plane-wave PAW DFT in VASP 6.6.1 (a patched build, r10), at 0 K and without spin, in a neutral periodic cell, Ca₈Ti₆YTaO₂₄. It has a cutoff of 600 eV, mostly the GW potentials, a correction for Pulay stress, and 8 k-points, moved a quarter of a step off Γ. The learned potential PET-MAD relaxed all 3 distinct arrangements of the added and missing atoms. It then searched for distortions from 40 shaken starts, and PBEsol relaxed its lowest 3 minima and went on from the lowest. As the cell repeats, its added Ta and Y atoms form endless rows of sites under 4 Å apart. Each functional relaxed the atoms and the lattice itself, and went on downhill wherever a vibration at Γ was unstable, alone or with a strain, whose stiffness was taken from the learned potential. So only distortions with this cell's period were tried. PBEsol then relaxed the cell again from forms in which some or all of its oppositely polarised chains of octahedra were made parallel. None ended in another form of this phase that was clearly lower. Force constants are by central differences: along all 117 directions in PBEsol, and along the soft and polar ones (19 in r²SCAN+rVV10 and 23 in the LDA) in the others, with PBEsol's between the rest. Optical permittivities and Born charges are by perturbation theory, which VASP doesn't have for meta-GGAs. So each permittivity that is labelled r²SCAN+rVV10 has that functional's structure and forces, but PBEsol's optical part and Born charges on that structure. For fields of 1 MV/cm, the atoms are relaxed at fixed strain under the field's forces on their zero-field Born charges, with the symmetry that the field leaves. Gaps are on a finer mesh through Γ. A hybrid's is for the r²SCAN+rVV10 structure, as PBEsol's gap there plus the hybrid's change from it on a coarse mesh. The dielectric-dependent hybrid is PBE0 with its share of exact exchange set to 1 over PBEsol's mean optical permittivity there.", "definitions": "Permittivities are relative and at fixed strain, for one domain with classical ions at 0 K, and have no part from moving walls, hopping defects or carriers. a, b and c are the conventional axes of the ideal perovskite structure, as this cell deforms them. Where it shears them, values along a, b and c are along the three perpendicular directions that lie nearest to them. A mean is a third of the trace. A numerical range is for every force constant being 0.1 eV/Å² stiffer or softer, and a permittivity is given as over a value where a direction that carries a dipole is too flat to resolve. The permittivity between two fields is the change in electric displacement over the change in field, each applied to the relaxed cell. An axis's soft mode is the lowest transverse vibration that gives at least a tenth of the ions' permittivity along it, or else the one that gives most. Where several give about a tenth, a slight change in the forces can change which that is. A negative frequency is an imaginary one. A polar distortion is one that allows a polarisation which the ions on their ideal sites wouldn't, and may be only a dopant's off-centring. Shifts are from the nearest ideal sites, less the anions' mean shift. Their polarisation has no part from the electrons, and includes that of the atoms that move around a dopant or vacancy, which isn't ferroelectricity. Space groups hold within 0.012 Å, and coordinations are Hoppe's effective ones. A cell's framework is the bonds of the cations on Ti's sites, up to 1.3 times each one's mean length. The cell counts as its phase while it keeps most of the ideal framework's bonds, gains few others, and keeps roughly its shape, so it may be tilted, distorted, or rebuilt around a dopant.", "known_errors": ["Against measurements, where the first method is judged by marks that were set beforehand. In these checks alone, a cell with any polar distortion counts as having a 1/ε of 0, since none of the measured crystals is ferroelectric.", "1/ε of titanates and KTaO₃ at room temperature, in r²SCAN+rVV10, PBEsol and the LDA: 5 values are off by a mean 46%, 61% and 32%, or with signs −43%, −61% and −12% (mark 20%). That misses. Scored again afterwards, with each polar cell's own permittivity: 5 values are off by a mean 36%, 42% and 32%, or with signs −33%, −41% and −12%.", "1/ε of rutile, titanates and BaZrO₃ under 50 K, in r²SCAN+rVV10, PBEsol and the LDA: 6 values are off by a mean 32%, 49% and 31%, or with signs −27%, −49% and −2.7% (mark 20%). That misses.", "1/ε between undoped oxides or their axes, in r²SCAN+rVV10, PBEsol and the LDA: 20 changes are off by 23%, 24% and 26% of their mean size (mark 50%); the sign is right in 20, 20 and 20 of 20 (mark 80%). That passes. Scored again afterwards, with each polar cell's own permittivity: 20 changes are off by 24%, 26% and 26% of their mean size; the sign is right in 20, 19 and 20 of 20.", "1/ε with doping or alloying, in rutile, perovskites and MgO, where Al in rutile has only a sign, in r²SCAN+rVV10, PBEsol and the LDA: 7 changes are off by 132%, 122% and 136% of their mean size (mark 50%); the sign is right in 8, 5 and 7 of 10 (mark 80%). That misses. Scored again afterwards, with each polar cell's own permittivity: 7 changes are off by 62%, 72% and 63% of their mean size; the sign is right in 8, 6 and 7 of 10.", "Whether a crystal, alloy or strained film is ferroelectric when cold, in r²SCAN+rVV10, PBEsol and the LDA: it's right in 17, 15 and 17 of 19 (mark 80%). That passes.", "SrTiO₃'s permittivity between ±1 MV/cm at room temperature, from a fit that is probably extrapolated, and which of two directions in rutile a field lowers more, in r²SCAN+rVV10, PBEsol and the LDA: 1 value is off by 39%, 54% and 17%, or with signs 39%, 54% and 17% (mark 30%); the sign is right in 1, 1 and 1 of 1 (mark 100%). That misses.", "Undoped oxides' soft modes at room temperature, in r²SCAN+rVV10, PBEsol and the LDA: 11 values are off by a mean 17%, 27% and 15%, or with signs −14%, −27% and −9% (mark 15%). That misses.", "Undoped oxides' lattice constants at room temperature, in r²SCAN+rVV10, PBEsol and the LDA: 12 values are off by a mean 0.2%, 0.3% and 1.2%, or with signs −0.2%, −0.3% and −1.2% (mark 0.5%). That passes.", "Undoped oxides' optical permittivity, which for the first method is PBEsol's on its structure, in r²SCAN+rVV10, PBEsol and the LDA: 7 values are off by a mean 15%, 16% and 15%, or with signs 15%, 16% and 15% (mark 10%). That misses.", "Undoped oxides' gaps, mostly optical ones, in HSE06, the dielectric-dependent hybrid, r²SCAN+rVV10, PBEsol and the LDA: 18 values are off by a mean 8%, 6%, 29%, 42% and 40%, or with signs −2.6%, 3.0%, −29%, −42% and −40% (mark 10%); 11 changes are off by 38%, 20%, 38%, 48% and 43% of their mean size (mark 50%); the sign is right in 10, 11, 10, 9 and 10 of 11 (mark 80%). That passes.", "Undoped CaTiO₃'s permittivity in r²SCAN+rVV10 is about 290 to 590 along its axes, against a measured 170 at room temperature (quoted by Železný and others).", "A ferroelectric cell's permittivity is that of one frozen domain. So a dopant or strain that makes it more polar can lower it here, and yet raise it at room temperature, by bringing the Curie point nearer. No such permittivity has a check against measurements.", "A finer k-mesh moved a soft mode's force constant by up to 0.1 eV/Å² in rutile, anatase and SrTiO₃, which is about 3% of a permittivity of 100, and 30% of one of 1,000. Equivalent axes can differ by as much. Four cases were repeated whole on finer meshes, which moved their gaps by under 1%.", "In the first 63 repeats in Quantum ESPRESSO, with other potentials, PBEsol's 1/ε differed by a median 3%. Soft crystals differed more: KTaO₃'s permittivity was about 330 here and 2,500 there, and BaO's 109 and 75.", "A doped cell is one arrangement, and not an average over them. So the arrangement, and the cell's shape, can decide the sign of a change, and of a trend with the share.", "The learned potential slightly favours polar forms. Of the first 135 cells that were searched again from another seed, two ended lower, by 1 and 4 meV per formula unit. "], "doubts": ["Some of these results are doubtful; see the notes after them."], "static_permittivity_along_a_b_c": {"r²SCAN+rVV10": [250, 81.1, 107], "PBEsol": [183, 90.6, 116], "LDA": [154, 59.4, 101]}, "mean_static_permittivity": {"r²SCAN+rVV10": 146, "PBEsol": 130, "LDA": 105}, "principal_static_permittivities": {"r²SCAN+rVV10": [79.6, 106, 253], "PBEsol": [85.9, 118, 186], "LDA": [59.0, 98.9, 157]}, "optical_permittivity_along_a_b_c": {"PBEsol on the r²SCAN+rVV10 structure": [5.6, 5.4, 5.58], "PBEsol": [5.57, 5.38, 5.56], "LDA": [5.68, 5.51, 5.67]}, "along a (the most polarisable axis in PBEsol)": {"static_permittivity's_numerical_range": {"r²SCAN+rVV10": [207, 328], "PBEsol": [162, 215], "LDA": [139, 174]}, "permittivity_between_fields_of_±1_MV_per_cm": {"r²SCAN+rVV10": 142, "PBEsol": 145, "LDA": 115}, "polarisation_gained_in_each_field_uC_per_cm2": {"r²SCAN+rVV10": [12.59, 12.37], "PBEsol": [13.25, 12.25], "LDA": [9.45, 10.75]}, "energy_stored_in_each_field_J_per_cm3": {"r²SCAN+rVV10": [4.39, 5.58], "PBEsol": [4.44, 5.86], "LDA": [4.04, 4.89]}}, "soft_mode_along_a_b_c_per_cm": {"r²SCAN+rVV10": [53, 81, 92], "PBEsol": [60, 75, 67], "LDA": [69, 125, 100]}, "its_share_of_the_ions'_permittivity": {"r²SCAN+rVV10": [0.72, 0.25, 0.21], "PBEsol": [0.49, 0.3, 0.17], "LDA": [0.51, 0.12, 0.31]}, "the_cell's_lowest_and_highest_optical_vibration_per_cm": {"PBEsol": [60, 820]}, "gap_eV": {"r²SCAN+rVV10": 2.83, "PBEsol": 2.45, "LDA": 2.37, "HSE06": 4.0, "dielectric-dependent hybrid": 4.11}, "dielectric-dependent_hybrid's_share_of_exact_exchange": 0.181, "space_group": {"r²SCAN+rVV10": "P1, with a polar distortion", "PBEsol": "P1, with a polar distortion", "LDA": "P1, with a polar distortion"}, "a_b_c_A": {"r²SCAN+rVV10": [3.86, 3.89, 3.86], "PBEsol": [3.853, 3.887, 3.856], "LDA": [3.819, 3.838, 3.818]}, "angles_deg": {"r²SCAN+rVV10": [90.3, 88.6, 90.1], "PBEsol": [90.3, 88.5, 90.2], "LDA": [90.3, 88.4, 90.2]}, "volume_per_formula_unit_A3": {"r²SCAN+rVV10": 57.95, "PBEsol": 57.74, "LDA": 55.93}, "mean_polar_shift_of_Ti_along_a_b_c_A": {"r²SCAN+rVV10": [0.004, -0.009, -0.041], "PBEsol": [0.003, -0.012, -0.045], "LDA": [0.01, -0.009, -0.031]}, "polarisation_of_the_ions'_shifts_by_formal_charges_uC_per_cm2": {"r²SCAN+rVV10": 5.7, "PBEsol": 6.3, "LDA": 4.8}, "mean_angle_at_the_anions_that_join_octahedra_deg": {"r²SCAN+rVV10": 150.7, "PBEsol": 150.3, "LDA": 149.7}, "what_explains_them_in_r²SCAN+rVV10": {"by_element": {"Ca": {"mean_bond_A": 2.447, "shortest_bond_A": 2.272, "coordination": 7.1, "largest_shift_A": 0.34, "mean_PBEsol_born_charge_along_a_b_c_e": [2.44, 2.44, 2.46]}, "Ti": {"mean_bond_A": 1.949, "shortest_bond_A": 1.824, "coordination": 5.6, "largest_shift_A": 0.13, "mean_PBEsol_born_charge_along_a_b_c_e": [6.3, 6.1, 6.29]}, "Ta": {"mean_bond_A": 1.98, "shortest_bond_A": 1.936, "coordination": 5.9, "largest_shift_A": 0.02, "mean_PBEsol_born_charge_along_a_b_c_e": [7.9, 6.27, 7.67]}, "Y": {"mean_bond_A": 2.181, "shortest_bond_A": 2.167, "coordination": 6.0, "largest_shift_A": 0.04, "mean_PBEsol_born_charge_along_a_b_c_e": [4.74, 4.44, 4.69]}, "O": {"largest_shift_A": 0.72, "mean_PBEsol_born_charge_along_a_b_c_e": [-2.91, -2.79, -2.91]}}, "framework's_bonds": {"ideal": 48, "lost": 0, "new": 0}, "valence_edge": {"over_the_mean_potential_at_the_oxygen_cores_eV": 121.86, "elements'_shares": {"O": 0.89, "Y": 0.06}}, "conduction_edge": {"over_the_mean_potential_at_the_oxygen_cores_eV": 124.69, "elements'_shares": {"Ti": 0.84, "Ta": 0.1}}}, "changes": {"from": "perovskite CaTiO₃, stress-free", "1000 over the mean static permittivity": {"r²SCAN+rVV10": 4.8, "PBEsol": 7.5, "LDA": 4.3, "methods_agree_on_the_sign": "yes", "note": "In PBEsol this change is only an estimate, since a direction in the cell that it's compared with is too flat to resolve. With a force constant of 0.02 eV/Å² there, 1000 over that cell's permittivity is 0.2, but it could be from 0 to 0.9."}, "the permittivity between fields of ±1 MV/cm along the most polarisable axis": {"r²SCAN+rVV10": -49.0, "PBEsol": -63.0, "LDA": -34.0, "methods_agree_on_the_sign": "yes"}, "the gap, in eV": {"r²SCAN+rVV10": -0.01, "PBEsol": 0.02, "LDA": -0.05, "HSE06": 0.03, "dielectric-dependent hybrid": 0.25, "methods_agree_on_the_sign": "no"}}, "r²SCAN+rVV10_structure": {"cell_A": [[7.72, -0.01, 0.094], [-0.01, 7.779, -0.02], [0.094, -0.02, 7.72]], "fractional_positions": {"Ca": "0.0082 0.9913 0.0382; 0.0248 0.0066 0.5049; 0.9693 0.5060 0.9746; 0.9640 0.4985 0.4769; 0.5320 0.9957 0.0238; 0.5291 0.0042 0.5160; 0.4788 0.5113 0.9906; 0.4980 0.4935 0.4598", "Ti": "0.2570 0.2437 0.2427; 0.2434 0.7369 0.2580; 0.7568 0.2465 0.2436; 0.7449 0.2567 0.7491; 0.7485 0.7479 0.2456; 0.7515 0.7605 0.7394", "Ta": "0.2496 0.2521 0.7496", "Y": "0.2505 0.7510 0.7465", "O": "0.2148 0.3132 0.0007; 0.9989 0.2194 0.2864; 0.2716 0.0152 0.1867; 0.2877 0.2033 0.4968; 0.0005 0.3034 0.7077; 0.1730 0.0183 0.7903; 0.1986 0.7013 0.0226; 0.9948 0.7861 0.3013; 0.2276 0.5049 0.3174; 0.2927 0.8277 0.4793; 0.9805 0.6819 0.7093; 0.3326 0.4841 0.7114; 0.7910 0.2074 0.9999; 0.5005 0.2887 0.2107; 0.7121 0.0011 0.2740; 0.7102 0.2799 0.5012; 0.4995 0.1860 0.7882; 0.7891 0.9950 0.7003; 0.7988 0.7786 0.0071; 0.5021 0.7168 0.2103; 0.7867 0.4977 0.2261; 0.6999 0.7120 0.5018; 0.5199 0.7922 0.8122; 0.7104 0.4837 0.7991"}}, "notes_on_the_results": {"doubts": ["In r²SCAN+rVV10 a vibration that carries a dipole is so soft that the static permittivity along a (the most polarisable axis in PBEsol) is uncertain by more than 20%.", "In r²SCAN+rVV10, PBEsol and the LDA the cell is polar, so its permittivity may be a frozen ferroelectric's, and far from that at room temperature."]}, "run_times": ["a search with the learned potential PET-MAD (40 atoms): 192 s on 16 vCPUs (Intel Xeon).", "PBEsol relaxation in VASP, 8 runs (40 atoms): 252 to 1,218 s each on 32 vCPUs (AMD EPYC, Intel Xeon).", "PBEsol forces on displaced atoms in VASP, 13 runs (40 atoms): 1,036 to 4,014 s each on 32 vCPUs (AMD EPYC, Intel Xeon).", "r²SCAN+rVV10 relaxation in VASP (40 atoms): 1,055 s on 32 vCPUs (AMD EPYC).", "PBEsol permittivity and Born charges by perturbation theory in VASP, 2 runs (40 atoms): 1,132 to 1,398 s each on 32 vCPUs (AMD EPYC).", "r²SCAN+rVV10 forces on displaced atoms in VASP, 7 runs (40 atoms): 942 to 1,730 s each on 32 vCPUs (AMD EPYC).", "r²SCAN+rVV10 relaxation under constant forces in VASP, 5 runs (40 atoms): 689 to 1,860 s each on 32 vCPUs (AMD EPYC, Intel Xeon).", "PBEsol relaxation under constant forces in VASP, 2 runs (40 atoms): 504 to 715 s each on 32 vCPUs (AMD EPYC, Intel Xeon).", "LDA relaxation in VASP (40 atoms): 730 s on 32 vCPUs (AMD EPYC).", "LDA forces on displaced atoms in VASP, 4 runs (40 atoms): 858 to 1,409 s each on 32 vCPUs (AMD EPYC).", "LDA permittivity and Born charges by perturbation theory in VASP (40 atoms): 1,030 s on 32 vCPUs (AMD EPYC).", "LDA relaxation under constant forces in VASP, 2 runs (40 atoms): 464 to 621 s each on 32 vCPUs (AMD EPYC).", "r²SCAN+rVV10 levels on a fine mesh in VASP (40 atoms): 857 s on 32 vCPUs (AMD EPYC).", "PBEsol levels on a fine mesh in VASP, 2 runs (40 atoms): 494 to 647 s each on 32 vCPUs (AMD EPYC).", "LDA levels on a fine mesh in VASP (40 atoms): 652 s on 32 vCPUs (AMD EPYC).", "HSE06 single point in VASP (40 atoms): 2,536 s on 32 vCPUs (Intel Xeon).", "dielectric-dependent hybrid single point in VASP (40 atoms): 1,277 s on 32 vCPUs (Intel Xeon)."]}